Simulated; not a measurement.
{"formula": "Ca2Pd4SnSi3", "space_group": "P-4m2", "property": "orbital make-up of the electronic states", "method": {"name": "r²SCAN, with Löwdin's projections of the states", "program": "our DFT code", "known_error": "In our tests on 61 crystals, our DFT code and VASP agreed within 0.05 eV on a centre and 1 point on a share nine times in ten, but another choice of orbitals often changes a share by 10 to 60% of itself, and typically moves a centre by 0.1 eV, or by 0.3 for an early metal's d and 0.7 for a metal's p."}, "notes": ["Our DFT code projects the states on free atoms' orbitals, made orthogonal by Löwdin's method, and our own script averages over energy, so counts and shares are approximate.", "A shell's centre is the mean energy of the middle 80% of its filled states, over all its element's atoms, and its marks are the means around their 10% and 90% points. Its count includes its share of the bonds, so a formally empty shell has one too.", "Energies are from the Fermi level, and states are counted down to −12 eV, or −17 for Sn 5s, Sn 5p and Si 3p. A shell may have gaps between its marks, so its centre is a mean and needn't be a level. Weight in a distant band can pull a mark far out, and the centre too.", "Densities of states are of both spins, and are converged to about 5%, except beside narrow peaks and in dips. Those at the Fermi level are averaged over about 0.1 eV, so beside a steep edge they take in its tail.", "The rest of the states lies in shells that aren't named, such as most elements' outer s, or in no orbital, as between the atoms. Most metals' empty p shells aren't projected on, so their neighbours' counts and shares take in part of that weight.", "The empty d shell of Ca is projected on for the shares, and not for the counts.", "The d shell of Ca is wide enough to take in part of the neighbours' states, so its weight at the Fermi level can be too high.", "These states are calculated without spin–orbit coupling, which would split Sn 5p."], "values": {"filled_shells": {"Pd 4d": {"electrons_per_atom": 9.3, "centre_eV": -3.89, "lower_mark_eV": -5.5, "upper_mark_eV": -2.2}, "Sn 5s": {"electrons_per_atom": 1.4, "centre_eV": -7.88, "lower_mark_eV": -10.6, "upper_mark_eV": -1.9}, "Sn 5p": {"electrons_per_atom": 2.9, "centre_eV": -3.52, "lower_mark_eV": -7.7, "upper_mark_eV": -0.6}, "Si 3p": {"electrons_per_atom": 3.1, "centre_eV": -3.31, "lower_mark_eV": -5.9, "upper_mark_eV": -0.5}}, "states_at_the_fermi_level_per_eV_per_atom": 0.42, "mean_states_per_eV_per_atom_in_ranges_from_the_fermi_level": {"−1.5 to 0 eV": 0.45, "−0.3 to 0 eV": 0.46, "0 to 0.3 eV": 0.37, "0 to 1.5 eV": 0.38}, "shares_at_the_fermi_level_percent": {"Si 3p": 37, "Pd 4d": 24, "Ca 3d": 17, "Sn 5p": 8, "Sn 5s": 2, "the rest": 12}, "states_at_the_fermi_level_per_eV_per_atom_of_its_element": {"Ca 3d": 0.35, "Pd 4d": 0.25, "Sn 5s": 0.07, "Sn 5p": 0.33, "Si 3p": 0.51}}, "structure": {"cell": {"a": 4.226, "c": 10.391}, "sites": [["Ca", "2g", 0, 0.5, 0.2414], ["Pd", "1a", 0, 0, 0], ["Pd", "1b", 0.5, 0.5, 0], ["Pd", "2g", 0, 0.5, 0.6503], ["Sn", "1c", 0.5, 0.5, 0.5], ["Si", "1d", 0, 0, 0.5], ["Si", "2g", 0, 0.5, 0.8805]], "relaxed_in": "r²SCAN", "starting_structure": "a calculated one from the Alexandria database"}, "ground_state": {"method": "r²SCAN", "program": "our DFT code", "energy_above_hull_meV_per_atom": 60, "magnetic_order": "none"}, "notes_on_the_results": {"notes": ["Within 1.5 eV of the Fermi level the density of states, per eV and atom and averaged over about 0.1 eV, is highest (0.56) at −0.60 eV. Within 1.5 eV of the Fermi level it is lowest (0.30) at the upper end of that range."]}, "run_times": {"this_property": ["Our DFT code, r²SCAN single point with density of states, 2 runs (10 atoms, 324 k-points, 1,792-point k-mesh for the density of states): 21 to 41 s each on 16 vCPUs (AMD EPYC).", "Of these, the runs added for the analysis of the shells (methods run: r²SCAN) used 5.6 vCPU-minutes.", "Of these, the runs added for the analysis of the Fermi level (methods run: r²SCAN) used 11 vCPU-minutes.", "A calculation may also rest on runs that weren't added for it."]}}